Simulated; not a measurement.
{"formula": "Ba4O3F2", "space_group": "C2/m", "property": "orbital make-up of the electronic states", "method": {"name": "r²SCAN, with Löwdin's projections of the states", "program": "our DFT code", "known_error": "In our tests on 61 crystals, our DFT code and VASP agreed within 0.05 eV on a centre and 1 point on a share nine times in ten, but another choice of orbitals often changes a share by 10 to 60% of itself, and typically moves a centre by 0.1 eV, or by 0.3 for an early metal's d and 0.7 for a metal's p."}, "notes": ["Our DFT code projects the states on free atoms' orbitals, made orthogonal by Löwdin's method, and our own script averages over energy, so counts and shares are approximate.", "A shell's centre is the mean energy of the middle 80% of its filled states, over all its element's atoms, and its marks are the means around their 10% and 90% points. Its count includes its share of the bonds, so a formally empty shell has one too.", "What a shell has below the lowest energy that is counted, as in the 2s bands of N, O and F, is left out, so its count can be short.", "Energies are from the valence-band top, and states are counted down to −12 eV, or −17 for Ba 5p. A shell may have gaps between its marks, so its centre is a mean and needn't be a level. Weight in a distant band can pull a mark far out, and the centre too.", "The shares of the highest filled and the lowest empty state are means over any states that are degenerate with them. Those within 0.3 eV can differ, since a flatter band nearby can outweigh that state.", "The rest of the states lies in shells that aren't named, such as most elements' outer s, or in no orbital, as between the atoms. At the lowest empty state it is so large that the named shells are a poor description. Most metals' empty p shells aren't projected on, so their neighbours' counts and shares take in part of that weight.", "The empty d shell of Ba is projected on for the shares, and not for the counts.", "The d shell of Ba is wide enough to take in part of the neighbours' states, so its weight in the filled states can be too high.", "These states are calculated without spin–orbit coupling, which would split Ba 5p.", "The remaining notes are on the crystal's structure and ground state.", "The gap in r²SCAN is typically 20 to 30% too narrow, by our tests."], "structure": {"cell": {"a": 13.149, "b": 3.882, "c": 9.948, "beta": 123.81}, "sites": [["Ba", "4i", 0.2326, 0, 0.2945], ["Ba", "4i", 0.4108, 0, 0.1117], ["O", "2a", 0, 0, 0], ["O", "4i", 0.2096, 0, 0.8254], ["F", "4i", 0.3627, 0, 0.6178]], "relaxed_in": "r²SCAN", "starting_structure": "a calculated one from the Alexandria database"}, "values": {"filled_shells": {"Ba 5p": {"electrons_per_atom": 5.9, "centre_eV": -10.95, "lower_mark_eV": -11.5, "upper_mark_eV": -10.2}, "O 2p": {"electrons_per_atom": 5.5, "centre_eV": -0.6, "lower_mark_eV": -1.2, "upper_mark_eV": -0.2}, "F 2p": {"electrons_per_atom": 5.8, "centre_eV": -4.02, "lower_mark_eV": -4.3, "upper_mark_eV": -3.9}}, "shares_within_0.3_eV_of_the_valence_band_top_percent": {"O 2p": 85, "Ba 5d": 7, "the rest": 7}, "shares_within_0.3_eV_of_the_conduction_band_bottom_percent": {"Ba 5d": 67, "O 2p": 2, "F 2p": 1, "the rest": 30}, "shares_of_the_highest_filled_state_percent": {"O 2p": 90, "Ba 5d": 3, "F 2p": 1, "the rest": 7}, "shares_of_the_lowest_empty_state_percent": {"Ba 5d": 22, "O 2p": 2, "F 2p": 1, "the rest": 75}}, "ground_state": {"method": "r²SCAN", "program": "our DFT code", "energy_above_hull_meV_per_atom": 60, "magnetic_order": "none"}, "notes_on_the_results": {"notes": ["The highest energy at which Ba 5p holds most of the states is −10.44 eV, and the next band begins 6.15 eV above that."]}, "run_times": {"this_property": ["Our DFT code, r²SCAN single point with density of states, 2 runs (9 atoms, 7×7×7 k-mesh, 15×15×15 k-mesh for the density of states): 42 to 52 s each on 16 vCPUs (AMD EPYC).", "Of these, the runs added for the analysis of the shells (methods run: r²SCAN) used 11 vCPU-minutes.", "Of these, the runs added for the analysis of the band edges (methods run: r²SCAN) used 14 vCPU-minutes.", "A calculation may also rest on runs that weren't added for it."]}}